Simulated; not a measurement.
{"film": "amorphous GeSe", "guest": "Al", "charge": "+2", "method": "Plane-wave PAW DFT in our DFT code, at Γ, in fixed periodic cells with one added atom of the guest. Many starts were proposed by a learned potential, and r²SCAN found every structure here, with a cutoff of 330 eV, coarse grids and a held total spin. Energies are single points at those structures, with a free spin and the program's search for lower electronic states, in r²SCAN, r²SCAN+rVV10 and PBEsol at 570 eV, and in HSE06 and DD-PBE0 at 510 eV. (The cutoffs are smooth, and the program's warnings quote their upper ends, 10% higher.) Another method may prefer another site, spin or path than r²SCAN's. DD-PBE0 is PBE0 with 1/ε∞ of exact exchange, here 0.11. A full shell with a wide gap was tested for a magnetic state only in r²SCAN. There is no spin–orbit coupling, and no thermal or zero-point term. A cell's highest filled and lowest empty Kohn–Sham levels are given where they lie at the guest, shifted for its images, which can put them outside the gap.", "cells": "The film is modelled by 6 periodic cells, with no surface, which were chosen from 10 for a low energy and a wide gap. First a learned NEP potential quenched them from the melt at a median rate of about 0.5 K/ps under 0.3 GPa, and the learned PET-MAD-S 1.6 annealed those. r²SCAN, in an earlier build of our DFT code, then aged each by keeping whichever of over 100 local disturbances lowered it, and r²SCAN+rVV10 relaxed it to zero stress. This record uses 2 of them.", "check_against_measurements": "This film and charge haven't been checked. In the method's main check, which it missed, singly charged ions' barriers in SiO₂ and As₂Se₃ were about a quarter too low. Six looser comparisons were from 56% too low to 31% too high, and four disputed or doubtful measurements were missed by factors of 2 to 9.", "known_errors": "Cells' barriers scatter by a median 21% of their mean. A missed chain leaves a barrier too high, and a missed site too low. Searched twice as hard from another seed, 11 barriers under 2.8 eV moved by a mean of 7% (37% at worst). Higher ones are usually too high: 11 moved by a mean of 12% (39% at worst), mostly downwards. The RPA, at r²SCAN's structures, differed from 113 full shells' barriers by a mean of 4%, and VASP's r²SCAN from 14 barriers by 1%. In cells four times as large, 9 barriers at charge +1 moved by a mean of 1.4%, and 3 other saddles weren't found again. Real films have rarer and deeper traps, and other defects, than a few small cells do.", "film_alone": {"atoms_in_a_cell": {"Ge": 52, "Se": 52}, "density_g_per_cm3": 4.72, "r²SCAN_permittivity_at_Γ_as_a_median_of_three_cells": {"static": 15.19, "optical": 8.98}, "gap_at_Γ_eV": {"r²SCAN": 0.98, "r²SCAN+rVV10": 0.97, "PBEsol": 0.78, "HSE06": 1.33, "DD-PBE0": 1.3}}, "definitions": "A cell's barrier is the highest top on the lowest chain of hops found that takes the guest from its lowest site to a site at least 10 Å away, and counts from the lowest site. The search, in r²SCAN, pulled the guest from the low sites in many directions, ran elastic bands between some of them, converged the saddles that mattered, and relaxed to both sides of each. The other methods were run only at the first site and r²SCAN's one or two highest tops, so they can miss their own highest. It's that atom's own barrier, with no field and no other defect. The charge is the whole cell's, and the barrier has no correction for its images. The film's strain energy is that of its atoms as they stand, with the guest taken away, over the untouched film. Its lasting change compares the last site with the first, each emptied and relaxed. Two of the film's atoms count as bonded up to 0.33 Å over their covalent radii's sum, unless both are Si, Ge, B or P and they share two or more N, O or C neighbours. A bond is listed as broken or made only if their distance also changes by over 0.5 Å, and a metal's contacts with metals, Si or Ge aren't listed.", "this_charge's_mean_energy_over_the_stablest_at_mid-gap_eV": {"r²SCAN": 0.57, "HSE06": 0.64}, "mean_barrier_eV": {"r²SCAN": 1.8, "r²SCAN+rVV10": 1.78, "PBEsol": 1.38, "HSE06": 1.74, "DD-PBE0": 1.6}, "methods_spread_percent_of_r²SCAN's": 23, "methods_agree_on_the_cells'_order": true, "rates": {"about": "log₁₀ of the rate a second of such a move, from each method's mean barrier, with an assumed prefactor of 10¹³ a second, no field, and the film and the charge unchanged. An error of 0.2 eV is 1.5 powers of ten at 400 °C.", "100 °C": {"r²SCAN": -11.3, "r²SCAN+rVV10": -11.0, "PBEsol": -5.6, "HSE06": -10.5, "DD-PBE0": -8.6, "r²SCAN's_slowest_and_fastest_cells": [-15.5, -7.1]}, "400 °C": {"r²SCAN": -0.5, "r²SCAN+rVV10": -0.3, "PBEsol": 2.7, "HSE06": 0.0, "DD-PBE0": 1.0, "r²SCAN's_slowest_and_fastest_cells": [-2.8, 1.8]}}, "by_cell": {"cell 1": {"search": "10 paths that a learned potential proposed, 179 pulls and 12 bands met 166 sites and 42 converged saddles, in 12,821 force calls, of which the last 3,805 gained little or nothing.", "barrier_eV": {"r²SCAN": 1.49, "r²SCAN+rVV10": 1.47, "PBEsol": 0.97, "HSE06": 1.45, "DD-PBE0": 1.19}, "r²SCAN": {"lowest_site": {"film's_bonds_changed": {"broken": {"Ge–Se": 4}, "made": {"Ge–Ge": 2, "Ge–Se": 1}}, "neighbours_Å": "Se 2.35, Se 2.43, Se 2.44, Ge 2.46", "guest's_Bader_charge_e": 2.15, "cell's_moment_μB": 1.0, "film's_strain_energy_eV": 1.98, "atoms_within_3.6_Å_of_the_guest_xyz": "Se -0.10 0.44 -2.31; Se 0.33 1.91 1.46; Se 1.80 -1.56 0.52; Ge -1.31 -1.48 1.47"}, "highest_top": {"distance_from_the_lowest_site_Å": 8.0, "film's_bonds_changed_since_then": {"broken": {"Ge–Ge": 3, "Ge–Se": 4}, "made": {"Ge–Se": 7}}, "neighbours_Å": "Se 2.35, Se 2.44, Se 2.44, Ge 2.49", "guest's_Bader_charge_e": 2.17, "cell's_moment_μB": 1.0, "guest's_Hirshfeld_moment_μB": 0.03, "film's_strain_energy_eV": 2.56, "atoms_within_3.6_Å_of_the_guest_xyz": "Se 1.55 -1.61 -0.73; Se -0.40 0.64 2.32; Se 0.40 1.69 -1.72; Ge -2.25 -0.82 -0.68; Ge 0.68 -0.19 -3.52"}, "hops": [{"top_eV": 1.04, "neighbours_at_the_top_Å": "Se 2.41, Se 2.51, Ge 2.58, Se 2.62, Se 2.67, Ge 2.93", "next_site_eV": 0.8, "neighbours_there_Å": "Se 2.36, Se 2.42, Ge 2.62, Ge 2.63, Se 2.69", "guest_moves_Å": 3.6, "film's_largest_move_Å": 1.3, "lesser_sites_passed": 2}, {"top_eV": 1.48, "neighbours_at_the_top_Å": "Se 2.32, Se 2.38, Se 2.47, Ge 2.52", "next_site_eV": 0.66, "neighbours_there_Å": "Se 2.38, Se 2.39, Se 2.40, Se 2.45", "guest_moves_Å": 2.9, "film's_largest_move_Å": 1.6, "lesser_sites_passed": 2}, {"top_eV": 0.96, "neighbours_at_the_top_Å": "Se 2.37, Se 2.37, Se 2.39, Ge 2.66", "next_site_eV": 0.42, "neighbours_there_Å": "Se 2.37, Se 2.40, Se 2.45, Ge 2.53", "guest_moves_Å": 1.3, "film's_largest_move_Å": 1.2}, {"top_eV": 1.49, "neighbours_at_the_top_Å": "Se 2.35, Se 2.44, Se 2.44, Ge 2.49", "next_site_eV": 0.46, "neighbours_there_Å": "Se 2.41, Se 2.42, Se 2.42, Ge 2.48", "guest_moves_Å": 2.6, "film's_largest_move_Å": 2.4, "lesser_sites_passed": 6}, {"top_eV": 1.25, "neighbours_at_the_top_Å": "Se 2.38, Se 2.40, Ge 2.44, Se 2.73", "next_site_eV": 0.74, "neighbours_there_Å": "Se 2.37, Se 2.39, Se 2.44, Ge 2.51", "guest_moves_Å": 1.8, "film's_largest_move_Å": 0.7}, {"top_eV": 1.22, "neighbours_at_the_top_Å": "Se 2.35, Se 2.38, Se 2.38, Se 2.89", "next_site_eV": 1.13, "neighbours_there_Å": "Se 2.36, Se 2.39, Se 2.40, Se 2.52", "guest_moves_Å": 1.4, "film's_largest_move_Å": 0.5}], "film's_bonds_changed_at_the_end": {"broken": {"Ge–Ge": 3, "Ge–Se": 1}, "made": {"Ge–Se": 5}}, "lasting_change_in_the_film_eV": -0.46}}, "cell 2": {"search": "107 pulls and 5 bands met 119 sites and 6 converged saddles, in 6,058 force calls, of which the last 3,751 gained little or nothing.", "barrier_eV": {"r²SCAN": 2.11, "r²SCAN+rVV10": 2.1, "PBEsol": 1.79, "HSE06": 2.04, "DD-PBE0": 2.01}, "r²SCAN": {"lowest_site": {"film's_bonds_changed": {"broken": {"Ge–Se": 6, "Ge–Ge": 1}, "made": {"Ge–Se": 7}}, "neighbours_Å": "Se 2.33, Se 2.40, Se 2.40, Se 2.42", "guest's_Bader_charge_e": 2.24, "cell's_moment_μB": 1.0, "guest's_Hirshfeld_moment_μB": 0.01, "film's_strain_energy_eV": 2.67, "atoms_within_3.6_Å_of_the_guest_xyz": "Se 0.32 1.21 1.97; Se 0.73 -2.28 -0.10; Se 1.52 1.07 -1.53; Se -2.21 0.09 -0.98; Ge 3.11 -0.14 0.91; Ge 0.99 -0.61 -3.13"}, "highest_top": {"distance_from_the_lowest_site_Å": 4.0, "film's_bonds_changed_since_then": {"broken": {"Ge–Se": 4, "Ge–Ge": 1}, "made": {"Ge–Ge": 1, "Ge–Se": 2}}, "neighbours_Å": "Se 2.29, Se 2.30, Se 2.49", "guest's_Bader_charge_e": 2.1, "cell's_moment_μB": 1.0, "guest's_Hirshfeld_moment_μB": 0.01, "film's_strain_energy_eV": 3.37, "atoms_within_3.6_Å_of_the_guest_xyz": "Se 0.80 -2.10 -0.46; Se 0.06 1.62 -1.63; Se -0.77 -0.52 2.31; Ge -1.66 2.59 -0.14; Ge -3.05 -0.84 -1.32; Ge 3.14 1.40 0.49; Se 0.04 3.04 1.75"}, "hops": [{"top_eV": 0.47, "neighbours_at_the_top_Å": "Se 2.29, Se 2.34, Se 2.37", "next_site_eV": 0.22, "neighbours_there_Å": "Se 2.31, Se 2.38, Se 2.39, Ge 2.64", "guest_moves_Å": 1.4, "film's_largest_move_Å": 0.6}, {"top_eV": 2.11, "neighbours_at_the_top_Å": "Se 2.29, Se 2.30, Se 2.49", "next_site_eV": 0.9, "neighbours_there_Å": "Se 2.36, Se 2.39, Se 2.41, Ge 2.54", "guest_moves_Å": 3.9, "film's_largest_move_Å": 1.8, "lesser_sites_passed": 2}, {"top_eV": 1.6, "top_is": "the highest point of a pull or a band, as no saddle converged", "neighbours_at_the_top_Å": "Se 2.43, Se 2.43, Ge 2.50, Se 2.62, Ge 3.00", "next_site_eV": 1.07, "neighbours_there_Å": "Se 2.39, Se 2.40, Ge 2.54, Ge 2.56", "guest_moves_Å": 1.2, "film's_largest_move_Å": 1.3}, {"top_eV": 1.46, "top_is": "the highest point of a pull or a band, as no saddle converged", "neighbours_at_the_top_Å": "Se 2.39, Ge 2.54, Ge 2.54, Se 2.68, Se 2.68", "next_site_eV": 0.79, "neighbours_there_Å": "Se 2.39, Se 2.43, Ge 2.53, Ge 2.56", "guest_moves_Å": 0.1, "film's_largest_move_Å": 0.9}, {"top_eV": 2.04, "neighbours_at_the_top_Å": "Se 2.46, Se 2.56, Ge 2.56, Se 2.68, Se 2.99", "next_site_eV": 1.06, "neighbours_there_Å": "Se 2.38, Se 2.40, Se 2.42, Se 2.42, Ge 2.93", "guest_moves_Å": 5.4, "film's_largest_move_Å": 1.5, "lesser_sites_passed": 2}, {"top_eV": 1.81, "neighbours_at_the_top_Å": "Se 2.34, Se 2.35, Se 2.37", "next_site_eV": 1.47, "neighbours_there_Å": "Se 2.37, Se 2.38, Se 2.41, Se 2.43", "guest_moves_Å": 1.5, "film's_largest_move_Å": 0.5}], "film's_bonds_changed_at_the_end": {"broken": {"Ge–Se": 10}, "made": {"Ge–Se": 10, "Ge–Ge": 1}}, "lasting_change_in_the_film_eV": 0.37}}}, "doubts": ["Some of these results are doubtful; see the notes after them."], "notes_on_the_results": {"doubts": ["At the lowest site in cell 1, in r²SCAN, r²SCAN+rVV10, PBEsol, HSE06 and DD-PBE0, a hole lies in the film, or in a new bond between its anions.", "At the lowest site in cell 1, the program questions the state or energy in DD-PBE0 (gap_may_close).", "In the single step over the highest top in cell 1, one of the film's atoms moves 1.6 Å, and the guest only 0.1 Å. That may be what frees the guest, or a lower chain may avoid it.", "At the highest top in cell 2, in r²SCAN, r²SCAN+rVV10, PBEsol, HSE06 and DD-PBE0, much of the spin lies in the film, away from the guest."]}, "run_times": ["further relaxations at one charge, in r²SCAN at the searches' cutoff, in our DFT code, 2 runs (105 atoms): 237 to 283 s each on one H100.", "a stretch of the search for hops, in r²SCAN at the searches' cutoff, in our DFT code, 3 runs (105 atoms): 861 to 1,667 s each on one H100.", "searches for saddles and their ends with a learned potential, and not DFT, 2 runs (105 atoms): 368 to 457 s each on one shared H100.", "saddles from proposed paths, in r²SCAN at the searches' cutoff, in our DFT code (105 atoms): 591 s on one H100.", "single points in r²SCAN, with the search for lower states, in our DFT code, 8 runs (104 to 105 atoms): 191 to 3,321 s each on 8 vCPUs (AMD EPYC, AMD EPYC 9755, Intel Xeon 6975P-C).", "single points in r²SCAN, then r²SCAN+rVV10, then PBEsol, with the search for lower states, in our DFT code, 6 runs (105 atoms): 608 to 1,339 s each on 8 vCPUs (AMD EPYC, AMD EPYC 9755, Intel Xeon 6975P-C).", "single points in HSE06, then DD-PBE0, with the search for lower states, in our DFT code, 6 runs (105 atoms): 36 to 76 s each on one H100.", "relaxations of the film with the guest taken out, in r²SCAN at the searches' cutoff, in our DFT code, 2 runs (104 atoms): 721 to 889 s each on 4 vCPUs (AMD EPYC)."]}